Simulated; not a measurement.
{"formula": "Cs4H2IBr", "space_group": "P2/m", "property": "refractive index and optical absorption", "method": {"name": "r²SCAN+rVV10 by independent particles, moved to HSE06's gap, without excitons, local fields, phonons or spin–orbit coupling", "program": "dft", "known_error": "In our tests on 54 crystals with direct gaps over 1.2 eV, it missed the refractive index measured below the gap by 3% on average, while Abbe numbers were about a quarter too high, and absorption near the edge was often only half the measured."}, "notes": ["If p, d or f levels of I form a band edge, spin–orbit coupling mixes them, which can brighten a weak or forbidden transition, though not one that parity forbids, and can shrink the spread between polarisations.", "The onsets share the error of HSE06's gap. In our tests on 150 semiconductors to which it gave 1 to 4 eV, HSE06 missed the measured gap by 0.3 eV on average, and was up to about 1 eV too narrow in ionic ones.", "Coordinates of k are in the reciprocal axes of the conventional cell.", "The remaining notes are on the crystal's structure and ground state.", "The gap in r²SCAN+rVV10 is typically 20 to 30% too narrow, by our tests."], "structure": {"cell": {"a": 8.401, "b": 4.847, "c": 8.527, "beta": 109.17}, "sites": [["Cs", "2m", 0.2761, 0, 0.7978], ["Cs", "2n", 0.2469, 0.5, 0.2102], ["H", "1a", 0, 0, 0], ["H", "1e", 0.5, 0.5, 0], ["I", "1f", 0, 0.5, 0.5], ["Br", "1g", 0.5, 0, 0.5]], "relaxed_in": "r²SCAN+rVV10", "starting_structure": "a calculated one from the Alexandria database"}, "values": {"refractive_index_at_long_wavelengths": 1.68, "electronic_permittivity": 2.83, "refractive_index_at_589_nm": 1.72, "refractive_index_at_589_nm_by_polarisation": {"along b": 1.72, "along a": 1.72, "perpendicular to the ab plane": 1.74}, "birefringence_at_long_wavelengths": 0.017, "birefringence_at_589_nm": 0.02, "abbe_number": 24, "onset_of_direct_absorption_at_1_per_μm_eV": 4.16, "onset_above_band_gap_eV": 0.22, "onset_of_direct_absorption_at_10_per_μm_eV": 4.52, "direct_absorption_at_589_nm_per_μm": 0, "efficiency_of_an_ideal_solar_cell_0.5_μm_thick_by_direct_absorption_percent": 0.0}, "ground_state": {"method": "r²SCAN+rVV10", "program": "dft", "energy_above_hull_meV_per_atom": 53, "magnetic_order": "none"}, "notes_on_the_results": {"notes": ["Every transition is moved up by 0.69 eV, which makes the least direct gap 4.00 eV, as in HSE06. The band gap in HSE06 is 3.94 eV, and without phonons nothing is absorbed between the two.", "The transition across r²SCAN+rVV10's least direct gap, at the zone-boundary point k = (0, 0, 0.5), is weak: its Kane energy 2|p|²/m is 0.22 eV, as a mean over polarisations. The first transition at that point whose mean Kane energy is 1 eV or more lies 0.13 eV higher.", "Some polarisation reaches 1 per μm at 4.10 eV, and at 4.33 eV all of them do, a spread of 0.23 eV. The first polarisation lies nearly perpendicular to the ab plane and the last along a, 88° apart.", "Up to 11 eV, the mean ε₂, smoothed by 0.1 eV, has peaks of 1.3 at 5.1 eV, 3.9 at 6.7 eV and 2.7 at 9.4 eV."]}, "run_times": {"this_property": ["HSE06 single point with band energies (8 atoms, 16 k-points, bands at 2 k-points): 5 s on 16 vCPUs (AMD EPYC).", "r²SCAN+rVV10 single point with independent-particle optics (8 atoms, 54 k-points, 86 bands, k·p interpolation between the k-points): 37 s on 4 vCPUs (Intel Xeon).", "r²SCAN+rVV10 single point with independent-particle optics (8 atoms, 54 k-points, 1 k-point for the optics, 22 empty bands): 28 s on 4 vCPUs (Intel Xeon).", "Together these used 5.7 vCPU-minutes."]}}